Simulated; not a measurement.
{"formula": "BaTe2", "space_group": "I4/mcm", "property": "band gap's change with temperature", "method": {"name": "the non-adiabatic theory of Allen, Heine and Cardona, with r²SCAN's electrons and harmonic phonons from displaced atoms in a supercell", "program": "VASP 6.6.1, with our DFT code for the Born charges, the electronic permittivity and the expansion's effect on the gap; UPET 0.3.1 for the learned potentials; phonopy 4.13.0 to test the phonons; and our own scripts for the force constants, the longest polar waves, Fröhlich's estimate and the expansion", "known_error": "In our tests on tetrahedral group IV, III–V and II–VI semiconductors, 12 slopes near 300 K were typically 12% off measurement, mostly too gentle, and 15 zero-point shifts 40% off (most against the values in Miglio et al., arXiv:2011.12765), mostly too large in size, but other crystals may err far more: in LiH the method missed nearly all of the gap's measured fall from 0 to 300 K."}, "notes": ["Each shift, and each change of the cell, is from the static crystal, whose atoms are at rest. A band edge's shift is positive upward in energy. The edges' wave vectors are the ground state's, and a real or warm crystal may order its valleys otherwise. Excitons, spin–orbit coupling and the phonons' anharmonicity are left out.", "The thermal expansion is by the quasi-harmonic approximation to first order, in the learned potential PET-MAD, on a structure that the potential relaxed and DFT didn't. Its strains are put on the cell that is given, and DFT gives their effect on the gap.", "Such potentials' expansions are typically 10 to 20% off measurement, and sometimes far more, and they often err on which axis expands more.", "The phonons were calculated in one supercell, of 48 atoms and with one wave vector for its electrons, and interpolated to a mesh of 16×16×16, with a correction for longer polar waves.", "A broadening of the levels by 20 meV leaves the polar phonons' part of the slope unsure by about 20%, and usually too steep.", "With Te, spin–orbit coupling can change an edge and its shift.", "The vibrations are calculated without rVV10, in the cell that was relaxed with it.", "Fröhlich's binding, αħω, is what the field of the polar phonons alone would give a carrier at its band edge, and is only for comparison. Its mass is the square of the mean of √m over directions and over the edge's bands, a polar phonon's energy from the edge.", "A band edge's k is in the reciprocal vectors of the cell that is given.", "The remaining notes are on the crystal's structure and ground state.", "Without spin–orbit coupling, a narrow gap in r²SCAN+rVV10 of a compound of Sb, Te, Hg or Tl can be too wide as well as too narrow."], "caution": "Some of these results are doubtful; see the notes after them.", "values": {"slope_at_300_K_meV_per_K": null, "zero_point_shift_meV": null, "shift_at_300_K_meV": null, "change_from_0_to_300_K_meV": null, "band_gap_at_300_K_in_r²SCAN+rVV10_eV": null, "by_vibrations_at_a_fixed_lattice": {"slope_at_300_K_meV_per_K": -0.35, "zero_point_shift_meV": -57, "shift_at_300_K_meV": -132}, "valence_edge_at_a_fixed_lattice": {"at": "the zone-boundary point k = (0, 0, 1)", "slope_at_300_K_meV_per_K": -0.01, "zero_point_shift_meV": 12, "shift_at_300_K_meV": 8}, "conduction_edge_at_a_fixed_lattice": {"at": "a point near k = (0.28, 0.28, 0)", "slope_at_300_K_meV_per_K": -0.36, "zero_point_shift_meV": -45, "shift_at_300_K_meV": -124}, "frohlich_coupling": {"hole": 0.95, "electron": 1.0}, "frohlich_binding_meV": {"hole": 15, "electron": 16}, "frohlich_mass_m_e": {"hole": 0.46, "electron": 0.56}, "mean_electronic_permittivity": 7.5, "mean_static_permittivity": 11.0, "mean_polar_phonon_meV": 15, "mean_phonon_meV": 11, "rms_displacement_along_one_axis_pm": {"Te": {"0 K": 4.4, "300 K": 12.8}, "Ba": {"0 K": 4.2, "300 K": 11.8}}}, "structure": {"cell": {"a": 7.204, "c": 8.925}, "sites": [["Ba", "4a", 0, 0, 0.25], ["Te", "8h", 0.1368, 0.6368, 0]], "relaxed_in": "r²SCAN+rVV10", "starting_structure": "a calculated one from the Materials Project"}, "ground_state": {"method": "r²SCAN+rVV10", "program": "our DFT code", "energy_above_hull_meV_per_atom": 0, "band_gap_eV": 0.73, "band_gap_with_spin_orbit_eV": 0.68, "magnetic_order": "none"}, "notes_on_the_results": {"notes": ["The crystal distorts, or has imaginary modes at rest or under a slight strain, in the learned potential PET-OMAD, which relaxes the structure in place of DFT.", "The expansion changes the volume by +0.28% at 0 K and +1.43% at 300 K, by which temperature it has changed a by +0.38% and c by +0.65%.", "That would move the gap by +1 meV at 0 K and +5 meV at 300 K, with a slope of +0.016 meV/K.", "A check by a second learned potential gave no usable result.", "With that expansion the gap's shifts at 0 and 300 K would be −56 and −127 meV, with a slope of −0.336 meV/K. Those totals are too unsure to be among the values, and the shifts at a fixed lattice aren't those of a real crystal.", "Halving that mesh moves the shifts at 0 and 300 K by 9 and 4 meV, and the slope by 0.06 meV/K.", "The conduction edge's shift was taken 0.04 Å⁻¹ from it, at the nearest point that the sums' meshes hold, which makes it less sure.", "In VASP's runs for the vibrations, the gap between the wave vectors of the ground state's edges is 0.74 eV before any shift.", "The remaining notes are on the crystal's structure and ground state.", "Learned potentials relaxed some other structures of this formula and put them higher, and DFT didn't calculate them, so one may still be lower."]}, "run_times": {"this_property": ["Our DFT code, r²SCAN single point (6 atoms, 75 k-points): 8 s on 4 vCPUs (AMD EPYC).", "Our DFT code, r²SCAN DFPT permittivity and Born charges with their ground state (6 atoms, 75 k-points, 7×7×7 k-mesh for the density and further k-points of its own for the field's response): 83 s on 4 vCPUs (AMD EPYC).", "The learned potential PET-OMAD, relaxation, and quasi-harmonic phonons in supercells (6-atom unit cell): 93 s on 4 vCPUs (AMD EPYC).", "The learned potential PET-MAD, relaxation, and quasi-harmonic phonons in supercells (6-atom unit cell): 1.7 min on 4 vCPUs (AMD EPYC).", "Our DFT code, r²SCAN+rVV10 single point, 4 runs (6 atoms, 192 k-points): 9 to 10 s each on 4 vCPUs (AMD EPYC), summing to 37 s.", "Our DFT code, r²SCAN+rVV10 single point with band energies, 4 runs (6 atoms, 5×5×5 k-mesh, bands at 28 k-points): 11 to 12 s each on 4 vCPUs (AMD EPYC), summing to 45 s.", "The learned potential PET-OMat, relaxation, and quasi-harmonic phonons in supercells (6-atom unit cell): 61 s on 4 vCPUs (Intel Xeon).", "Our DFT code, r²SCAN+rVV10 single point with band energies (6 atoms, 5×5×5 k-mesh, bands at 5 k-points): 5 s on 4 vCPUs (AMD EPYC)."]}}